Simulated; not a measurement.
{"formula": "HgIn2Te4", "space_group": "I-42m", "property": "relaxed structure and ground state", "method": {"name": "rVV10", "program": "VASP 6.6.1", "in_general": "The crystal is relaxed with density functional theory in VASP, a plane-wave PAW code, using rVV10, a nonlocal van der Waals functional, with spin. DFT starts from a learned potential's guess (PET-MAD or PET-OMat) where that lies near the starting structure, and from the starting structure too where the guess goes far. A few collinear magnetic orders are tried wherever a moment survives, and the relaxation keeps the starting symmetry unless such an order lowers it. All this is at 0 K, for perfectly ordered crystals, without zero-point energy, spin–orbit coupling or a Hubbard U. VASP gives the energies, forces and stresses, and our own optimiser moves the atoms and the cell, with the stress corrected for the finite cutoff.", "caveats": ["Spin–orbit coupling, which is left out, may narrow or close this gap. In our tests on 257 tellurides, pooled over methods from PBE and r²SCAN to hybrids and G₀W₀, it took 0.2 eV off the gap in the median, and up to 0.6.", "Two orderings of Hg and In have been reported. This is the one in I-42m, and the one in I-4 is calculated apart."]}, "structure": {"cell": {"a": 6.321, "c": 12.831}, "sites": [["Hg", "2a", 0, 0, 0], ["In", "4d", 0, 0.5, 0.25], ["Te", "8i", 0.2846, 0.2846, 0.1113]], "relaxed_in": "rVV10", "starting_structure": "a guess, made by ordering Hg and In as in a defect stannite, in the cell of an entry of the Crystallography Open Database", "before_relaxation": {"space_group": "I-42m", "cell": {"a": 6.186, "c": 12.37}, "sites": [["Hg", "2a", 0, 0, 0], ["In", "4d", 0, 0.5, 0.25], ["Te", "8i", 0.273, 0.273, 0.113]]}}, "values": {"volume_Å3_per_atom": 36.62, "density_g_per_cm3": 6.09, "formation_energy_eV_per_atom": -0.242, "band_gap_eV": 0.17, "least_direct_gap_eV": 0.17, "magnetic_order": "none"}, "notes_on_the_results": {"notes": ["Relaxed HgIn₂Te₄: space group I-42m, 7 atoms in the primitive cell, 36.62 Å³ per atom, 6.09 g/cm³", "Neighbours: Hg has 4 Te at 2.92 Å [HgTe₄ tetrahedron, angles 104 to 121°]. In has 4 Te at 2.87 Å [InTe₄ tetrahedron, angles 103 to 113°]. Te has 2 In at 2.87 Å and 1 Hg at 2.92 Å.", "Formation energy: −0.242 eV per atom, from bcc Hg (space group Im-3m; rVV10 puts this form 18 meV per atom lower than α-Hg), fcc In (space group Fm-3m, not its usual form) and trigonal Te (space group P3_121).", "Magnetism: no moments survive from a start with parallel spins.", "Band gap (rVV10): 0.17 eV, direct, at Γ. Spin–orbit coupling, which is left out, may narrow or close this gap. In our tests on 257 tellurides, pooled over methods from PBE and r²SCAN to hybrids and G₀W₀, it took 0.2 eV off the gap in the median, and up to 0.6."]}, "run_times": {"this_calculation": ["The learned potential PET-MAD, first guess at the structure, which DFT may not use (7 atoms): 16 s on 4 vCPUs (AMD EPYC).", "VASP, rVV10 single point, 2 runs (7 atoms): 36 s (16 k-points, spin-polarised, light settings) and 42 s (128 k-points) on 16 vCPUs (AMD EPYC).", "The learned potential PET-OMat, finite-difference Hessian to precondition DFT's relaxation, 2 runs (7 atoms): 8 to 10 s each on 4 vCPUs (AMD EPYC).", "VASP, rVV10 relaxation, 2 runs (7 atoms): 95 s (75 k-points, 3 steps) and 2.3 min (36 k-points, 4 steps) on 16 vCPUs.", "VASP, rVV10 single point with band energies (7 atoms, 75 k-points, bands at 96 k-points): 1.9 min on 16 vCPUs (Intel Xeon).", "Together these used 1.9 vCPU-hours."]}}